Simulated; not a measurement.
{"formula": "CdZnTe2", "space_group": "Cm", "property": "point defect", "of": {"defect": "Li on Zn's site", "site": ["Zn", "2a", 0.4938, 0, 0.4858]}, "method": {"name": "r²SCAN+rVV10 supercell at one k-point, searched from several starting structures in PBEsol, corrected for its size, and set against HSE06's band edges", "program": "VASP 6.6.1, with our DFT code for the band edges and the permittivity, and pydefect 0.10.1 for the correction", "known_error": "Twenty-four acceptors' levels were 0.26 eV from measured ones on average, and mostly too deep; formation energies were 0.5 eV off for Schottky and Frenkel pairs, nearly all in halides, and a like calculation of neutral oxygen vacancies was 0.8 eV off."}, "notes": ["Only the nearest neighbours are listed, so longer bonds may be left out.", "The remaining notes are on the crystal's structure and ground state.", "The gap in r²SCAN+rVV10 is typically 20 to 30% too narrow, by our tests.", "With spin–orbit coupling a gap in r²SCAN+rVV10 is usually too narrow, so it needn't be nearer the real one than the gap without."], "caution": "Some of these results are doubtful; see the notes after them.", "structure": {"cell": {"a": 14.74, "b": 4.433, "c": 7.747, "beta": 99.74}, "sites": [["Cd", "2a", 0, 0, 0], ["Cd", "2a", 0.2449, 0, 0.7371], ["Zn", "2a", 0.4938, 0, 0.4858], ["Zn", "2a", 0.7488, 0, 0.2468], ["Te", "2a", 0.1938, 0, 0.0712], ["Te", "2a", 0.4383, 0, 0.7911], ["Te", "2a", 0.6753, 0, 0.5347], ["Te", "2a", 0.9306, 0, 0.3174]], "relaxed_in": "r²SCAN+rVV10", "starting_structure": "a calculated one from the Alexandria database"}, "values": {"host_band_gap_eV": 1.83, "stable_charges": [0, -1], "transition_levels": [{"charges": "0/-1", "above_valence_band_eV": 0.04, "below_conduction_band_eV": 1.79, "kind": "shallow acceptor"}], "formation_energy_with_fermi_level_at_valence_band_top_eV": {"+1": 1.29, "0": 0.81, "-1": 0.85}, "formation_energy_with_fermi_level_in_mid_gap_eV": -0.06, "growth_for_these_energies": {"favours_the_defect": "most", "chemical_potentials_from_elements_at_0_K_eV": {"Li": -1.77, "Zn": -1.07}, "in_equilibrium_with": ["the phases into which the crystal would decompose, in its place", "elemental Te", "solid CdTe from the Materials Project", "solid Li₂Te from the Materials Project"]}}, "ground_state": {"method": "r²SCAN+rVV10", "program": "our DFT code", "energy_above_hull_meV_per_atom": 8, "magnetic_order": "none"}, "notes_on_the_results": {"notes": ["Charges from +1 to −1 were calculated, in a supercell of 48 atoms whose images lie 11.8 Å apart. There, at one mean-value k-point, away from Γ, VASP relaxed nine defect structures with PBEsol, and then, with r²SCAN+rVV10, the best at each charge that the defect held. A relaxation stops, often at its first step in the second functional, once it is predicted to gain under 4 meV more in the first or 8 meV in the second, and that gain is counted. One that runs out of steps may have up to 50 meV left. The size correction (after Kumagai and Oba) uses a static permittivity of 10.5 to 10.6 by axis. Of two sites it is on the one that is lowest at a charge of −1, by 0.00 eV in PBEsol. Its other charges were started only there, and on another site its levels may differ.", "Aligned by the mean electrostatic potential, HSE06's valence-band top lies 0.24 eV below r²SCAN+rVV10's, and its conduction-band bottom 0.20 eV above r²SCAN+rVV10's, whose gap is 1.39 eV with the supercell's settings. These values leave out spin–orbit coupling, which narrows the ground state's gap by 0.25 eV. Unless it is said below, a deep level stays put while those edges move, so its depth changes by that edge's shift.", "The level (0/−1) is shallow: no deeper state of its hole was found by a search that began in PBEsol, and a hydrogen-like model with a calculated band mass of 0.35 free-electron masses binds it by roughly 0.044 eV. No positive state was found to be stable in the gap (though the crossing (+1/−1) lies only 0.22 eV inside the valence band).", "At a charge of −1, it has 4 Te at 2.67 to 2.70 Å, where Zn had 4 Te at 2.63 to 2.66 Å.", "At a charge of +1 it or the atoms near it can rearrange, but the best such structure that was found misses being stable by 0.48 eV where it comes nearest: it has 4 Te at 2.55 to 2.76 Å, where Zn had 4 Te at 2.63 to 2.66 Å, and lies 0.7 Å off the site, and one Te atom has moved 0.9 Å towards the defect's site.", "These energies put the crystal 8 meV per atom above its competing phases of other formulas, which is within the functional's error, so it is taken as level with them, which narrows the chemical potentials' range or fixes them.", "With the Fermi level less than 0.98 eV below the conduction-band bottom its energy is below zero, so it would form until it had pushed the Fermi level back.", "Another form of this crystal is 4 meV per atom lower, so this one may be unstable to a distortion that this supercell can't hold."]}, "run_times": {"this_property": ["Our DFT code, r²SCAN single point, 2 runs (8 atoms): 8 s (36 k-points) and 20 s (160 k-points) on 4 vCPUs (AMD EPYC).", "Our DFT code, r²SCAN single point with band energies, 3 runs (8 atoms): from 9 s (36 k-points, bands at 11 k-points) to 29 s (36 k-points, bands at 100 k-points) on 4 vCPUs (AMD EPYC), summing to 56 s.", "Our DFT code, HSE06 single point (8 atoms, 72 k-points): 2.2 min on 16 vCPUs (AMD EPYC).", "Our DFT code, r²SCAN DFPT Γ-point phonons, permittivity and Born charges with their ground state (8 atoms, 96 k-points, 432-point k-mesh for the density and further k-points of its own for the field's response): 3.7 min on 16 vCPUs (AMD EPYC).", "pydefect, finite-size charge corrections, 8 runs: 2 to 3 s each on 4 vCPUs (AMD EPYC), summing to 21 s.", "Its runs, timed or not, include those on the perfect crystal, and any on an element, but not those behind its hull of competing phases."]}}